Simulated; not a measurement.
{"formula": "LaRh2GeSi", "space_group": "I4mm", "property": "optical response and colour of a metal", "method": {"name": "r²SCAN", "program": "dft", "known_error": "In our tests on 21 metals, its reflectance near 633 nm missed the measured one by 4 percentage points in the median, but by 19 to 28 in copper, TiN and AuAl₂, and in an earlier test by 38 in VN."}, "notes": ["The spectrum is that of independent particles, without local fields or spin–orbit coupling. The free electrons' damping isn't calculated, but taken as 0.1 eV. The transitions between bands are smeared by 0.1 eV, and their lifetimes, which would smooth peaks and dips, are left out.", "A reflectance is a flat surface's at normal incidence, and the colour is that of its mirror reflection in daylight. They and ε are means over polarisations. The film is free-standing and has that mean ε, and the sunlight is AM1.5G. The sphere is far smaller than the wavelength, and a value for a range is a mean over photon energy. The dip is the lowest clear local minimum from 390 to 750 nm, and its place is only rough.", "r²SCAN misplaces the f levels of La, so the transitions from or to them are unreliable.", "The lowest plasmon is taken as the first energy at which ε₁ rises through zero with an ε₂ under 2, or under 5 if that zero is sharp. The strongest peak of energy loss can lie far higher. Over 8 eV ε₁ often grazes zero, so the plasmon can be many eV wide, and another zero could have counted. Its energy hasn't been tested against measurement."], "structure": {"cell": {"a": 4.153, "c": 10.524}, "sites": [["La", "2a", 0, 0, 0], ["Rh", "4b", 0, 0.5, 0.2443], ["Ge", "2a", 0, 0, 0.3742], ["Si", "2a", 0, 0, 0.6335]], "relaxed_in": "r²SCAN", "starting_structure": "a calculated one from the Open Quantum Materials Database"}, "values": {"unscreened_plasma_energy_of_free_electrons_eV": 4.03, "least_unscreened_plasma_energy_over_polarisations_eV": 3.31, "polarisation_of_plasmon_and_onset": "along c", "lowest_plasmon_eV": 14.36, "interband_onset_eV": null, "reflectance_percent": {"450 nm": 44, "550 nm": 42, "633 nm": 48, "650 nm": 48}, "permittivity_at_633_nm": {"ε1": 1.8, "ε2": 16}, "dip_in_reflectance": {"wavelength_nm": 530, "reflectance_percent": 41}, "interband_ε2": {"0.5 eV": 39, "0.75 eV": 31, "1 eV": 27, "1.25 eV": 21, "1.5 eV": 17, "2 eV": 16, "3 eV": 13, "5 eV": 9.1}, "colour_CIELAB": {"L*": 72, "a*": 6, "b*": -1, "C*": 6}, "sunlight_absorbed_by_an_opaque_piece_percent": 47, "daylight_through_a_10_nm_film_percent": 33, "width_of_hyperbolic_range_eV": 0.0, "absorption_of_a_small_sphere_in_water_um2_per_um3": {"400 to 700 nm": 17, "700 to 1350 nm": 7.0}, "mean_interband_ε2_from_800_to_2500_nm": 26}, "ground_state": {"method": "r²SCAN", "program": "dft", "energy_above_hull_meV_per_atom": 0, "magnetic_order": "none"}, "notes_on_the_results": {"notes": ["The free electrons' plasma energy is 4.03 eV (3.3 across c and 5.2 along c). The plasmon is given for light polarised along c, where the crystal conducts best. That polarisation's ε₁ first rises through zero at 2.30 eV, but with an ε₂ of 8.6 that is too damped to count as a plasmon. The lowest zero that is sharp, or has little loss, is the plasmon at 14.36 eV.", "Up to 8 eV, the mean ε₂ of the transitions between bands has local peaks of 39 at 0.5 eV and 11 at 4.1 eV. For light polarised along c, the ε₂ of the transitions between bands is already over 1 at 0.3 eV, the lowest energy that is looked at, so no onset is given. A clear window, in which it stays under 1 just above the plasmon, is looked for only where the plasmon lies under 5 eV.", "At 633 nm, by axis, ε is 2.9 + 18i across c and −0.42 + 11i along c. Depending on the polarisation, it reflects 50% across c and 45% along c, a contrast of 5 points.", "Between 0.5 and 5 eV, a small sphere of it in water absorbs with its most prominent peak at 3.32 eV, where its cross-section for each volume is 34 μm² per μm³ and ε is −1.2 + 8.5i for the polarisation that absorbs most. By 5 eV that cross-section has risen further, to 45. The sphere's plasmon needs ε₁ near −3.5 and a small ε₂.", "From 0.55 eV to 2.29 eV, ε₁ is negative for one polarisation and positive for another, and that is the widest of several such stretches. But to count as hyperbolic it has to be larger in size than ε₂ in both, and no such range is 0.05 eV wide. Within that stretch it comes nearest at 0.80 eV, where ε is 13 + 31i across c and −53 + 34i along c."]}, "run_times": {"this_property": ["r²SCAN single point with independent-particle optics (5 atoms, 800 k-points, 400-point k-mesh for the optics, 83 bands, k·p interpolation between the k-points): 68 s on 4 vCPUs (AMD EPYC)."]}}